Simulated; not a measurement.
{"material": "Zr₂Ga on Ge(001)", "family": "metallic compounds on silicon and germanium", "design": {"semiconductor": "Ge", "face": "(001)", "contact": "Zr2Ga"}, "name": "Zr₂Ga on Ge(001)", "semiconductor": "Ge", "semiconductor_face": "(001)", "contact": "Zr2Ga", "contact_structure": "relaxed from COD 1524521", "contact_space_group": "I4/mcm", "spin": "none, so any magnetic order is left out", "terminating_element": null, "segregated_element": null, "method": "Periodic cells of alternating semiconductor and contact, each with two interfaces and its own orientation of the contact, which takes the strain. The learned potential PET-MAD chose each cell's endings and arrangement. Our DFT code then relaxed all but the semiconductor's middle in r²SCAN (PAW, 480 eV). A barrier joins r²SCAN's Fermi level to the bulk's HSE06 band edges through the electrostatic potential in that middle, with spin–orbit coupling in the valence edge. It and the interface energy are means of the cell's two interfaces. The interface energy is against the bulk semiconductor and the strained contact, whose strain energy is the learned potential's, at the chemical potentials given, which are in the middle of any range that is left free, and against the pure element for any added atoms. That with no reservoir has each cell at the potentials that favour it least, of those that the two crystals allow. A relaxation has settled once its forces are under 0.12 eV/Å and the next step promises under 0.03 eV, or once they are under 0.35 eV/Å and two steps have gained under 0.03 eV.", "check_against_measurements": {"summary": "This method failed its comparison with measurements on such contacts. Against published barriers of 12 compound contacts on Si and Ge, half of them sputtered nitrides and most with one reading, it was 0.30 eV off (root mean square). The difference between two contacts was 0.36 eV off, which is worse than the 0.26 eV of predicting none, and had the right sign in only 7 of 18 pairs that differ by 0.2 eV or more. Three of the nitrides, including the worst miss, had an amorphous layer at the interface, which the calculation lacks, but it fails without them too. SiGe and interface energies are unchecked. So these values are this method's, and aren't known to be a real contact's.", "properties": {}}, "known_limit": "In the comparison with measurements, six of the seven contacts on Ge whose electron barriers were calculated under 0.35 eV measure 0.49 to 0.60 eV. So a low calculated electron barrier on Ge, or a high one for holes, is probably not a real contact's.", "notes": ["every interface is clean and at 0 K; the search lets the outer 3 to 4 Å of each crystal mix, which for a reactive metal can take up most or all of the contact, as that may be only 11 Å thick", "the search is short and can miss the lowest arrangement, and the barriers have no image lowering or band bending", "the k-mesh is shifted to leave out the zone's centre, so states at a band's very edge aren't sampled; a negative barrier means that the Fermi level lies in the band, and its size is rough", "VASP supplied the band edges' small steps from the k-mesh to the true extrema, and the spin–orbit shift"], "caution": "Some of these results are doubtful; see the notes after them.", "electron_barrier_eV": 0.46, "hole_barrier_eV": 0.2, "hse06_band_gap_eV": 0.65, "interface_energy_J_per_m2": -0.41, "interface_energy_with_no_reservoir_J_per_m2": -0.05, "values_are": "means over the cells", "cells_without_a_result": 0, "barrier_standard_error_eV": 0.1, "barrier_standard_error_is": "from the 0.14 eV by which such a contact's cells usually scatter", "chemical_potentials_against_the_elements_eV": {"Ge": 0.0, "Zr": -0.4, "Ga": -0.81}, "cells": [{"contact_face": "(110)", "contact_strains_percent": [3.9, 0.3], "area_angstrom2": 80.5, "formula": "Ga18Ge75Zr45", "electron_barrier_eV": 0.4, "hole_barrier_eV": 0.25, "interface_energy_J_per_m2": -0.35, "rough_electron_barriers_at_the_semiconductors_upper_and_lower_faces_from_the_field_in_its_middle_eV": [0.55, 0.24], "depth_of_the_deepest_atom_whose_bonding_differs_from_the_bulks_angstrom": 4.4, "k_mesh": [6, 2, 1], "largest_force_eV_per_angstrom": 0.107, "relaxation_settled": true, "thickest_mixed_layer_angstrom": 3.8, "contact_atoms": 63, "contact_atoms_over_3.6_angstrom_from_the_semiconductors": 32, "structure_from_the_learned_potential": {"lattice_angstrom": [[4.013, 4.013, 0.0], [-12.04, 8.027, 0.0], [3.233, -1.244, 37.1]], "species": ["Zr", "Zr", "Zr", "Ga", "Ga", "Ga", "Ga", "Ga", "Ga", "Zr", "Zr", "Zr", "Ge", "Ge", "Zr", "Zr", "Zr", "Zr", "Zr", "Ge", "Ge", "Ge", "Zr", "Zr", "Ge", "Ge", "Ge", "Ge", "Ge", "Ge", "Ge", "Ge", "Ge", "Ge", "Ge", "Ge", "Ge", "Ge", "Ge", "Ge", "Ge", "Ge", "Ge", "Ge", "Ge", "Ge", "Ge", "Ge", "Ge", "Ge", "Ge", "Ge", "Ge", "Ge", "Ge", "Ge", "Ge", "Ge", "Ge", "Ge", "Ge", "Ge", "Ge", "Ge", "Ge", "Ge", "Ge", "Ge", "Ge", "Ge", "Ge", "Ge", "Ge", "Ge", "Ge", "Ge", "Ge", "Ge", "Ge", "Ge", "Ge", "Ge", "Ge", "Ge", "Zr", "Zr", "Ge", "Ge", "Zr", "Ge", "Ge", "Ge", "Ge", "Ge", "Ge", "Zr", "Zr", "Zr", "Zr", "Zr", "Ge", "Ge", "Zr", "Zr", "Zr", "Ga", "Ga", "Ga", "Ga", "Ga", "Ga", "Zr", "Zr", "Zr", "Zr", "Zr", "Zr", "Zr", "Zr", "Zr", "Zr", "Zr", "Zr", "Ga", "Ga", "Ga", "Ga", "Ga", "Ga", "Zr", "Zr", "Zr", "Zr", "Zr", "Zr", "Zr", "Zr", "Zr"], "cartesian_positions_angstrom": [[2.769, 3.194, -14.62], [-7.891, 5.844, -14.526], [-2.719, 4.42, -14.408], [0.803, 1.249, -13.808], [-0.822, 6.408, -13.728], [-8.614, 8.492, -13.617], [-5.861, 7.881, -13.566], [-1.735, 1.933, -13.512], [-3.279, 7.158, -13.548], [-6.62, 10.488, -12.878], [-5.339, 5.173, -12.844], [0.315, 4.072, -12.681], [3.217, 3.881, -11.928], [-3.78, 3.139, -11.58], [-10.165, 9.221, -11.266], [-2.397, 5.745, -11.174], [-7.351, 7.72, -11.151], [-3.972, 8.418, -11.154], [-1.289, 2.28, -10.557], [-5.594, 10.387, -10.34], [-5.391, 5.94, -10.191], [1.25, 3.536, -10.139], [-8.106, 10.818, -9.443], [-0.023, 5.793, -9.148], [-2.064, 7.821, -8.998], [-2.183, 4.141, -8.705], [-5.933, 8.116, -8.719], [-9.682, 8.401, -8.726], [2.272, 4.677, -8.174], [-3.913, 8.028, -7.283], [-4.147, 4.027, -7.221], [-7.882, 7.997, -7.146], [-0.07, 4.029, -7.047], [-11.73, 7.984, -6.99], [0.02, 2.002, -5.676], [-8.006, 5.966, -5.732], [-8.007, 9.964, -5.642], [-0.027, 6.07, -5.666], [-4.041, 6.05, -5.758], [-6.02, 10.033, -4.257], [-2.007, 6.02, -4.257], [-6.02, 6.02, -4.257], [2.007, 2.007, -4.257], [-2.007, 2.007, -4.257], [-10.033, 8.027, -2.838], [-2.007, 8.027, -2.838], [-6.02, 8.027, -2.838], [2.007, 4.013, -2.838], [-2.007, 4.013, -2.838], [-4.013, 8.027, -1.419], [0.0, 4.013, -1.419], [-4.013, 4.013, -1.419], [-8.027, 8.027, -1.419], [4.013, 4.013, -1.419], [-8.027, 6.02, 0.0], [0.0, 6.02, 0.0], [-4.013, 6.02, 0.0], [-8.027, 10.033, 0.0], [0.0, 2.007, 0.0], [-2.007, 6.02, 1.419], [2.007, 2.007, 1.419], [-2.007, 2.007, 1.419], [-6.02, 6.02, 1.419], [-6.02, 10.033, 1.419], [-2.007, 8.027, 2.838], [2.007, 4.013, 2.838], [-2.007, 4.013, 2.838], [-6.02, 8.027, 2.838], [-10.033, 8.027, 2.838], [0.0, 4.013, 4.257], [-8.027, 8.027, 4.257], [4.013, 4.013, 4.257], [-4.013, 4.013, 4.257], [-4.013, 8.027, 4.257], [0.011, 6.007, 5.784], [-8.119, 10.005, 5.67], [-0.036, 1.994, 5.696], [-3.853, 6.074, 5.699], [-8.098, 6.017, 5.659], [-1.918, 1.026, 7.028], [-6.234, 9.859, 7.176], [1.987, 2.528, 7.067], [-2.071, 7.178, 7.141], [-5.921, 5.694, 6.908], [-8.02, 5.65, 8.576], [-0.01, 6.062, 8.683], [-10.206, 7.783, 8.863], [-6.019, 7.657, 8.847], [0.002, 1.908, 8.924], [-2.094, 4.109, 8.879], [2.071, 3.942, 9.657], [-2.321, 7.673, 9.677], [-4.077, 4.348, 10.57], [-6.17, 9.825, 10.617], [-0.189, 4.03, 10.649], [-8.17, 7.845, 10.779], [-4.481, 7.679, 11.404], [0.108, -0.245, 11.53], [-1.837, 5.794, 11.608], [-2.37, 2.305, 11.478], [-9.686, 9.608, 12.022], [-6.916, 6.08, 12.334], [-4.731, 4.594, 13.222], [0.575, 3.259, 13.123], [-5.852, 10.014, 13.333], [-1.34, 1.219, 13.844], [-0.018, 5.944, 13.906], [-2.819, 6.624, 14.005], [-7.957, 7.986, 14.002], [-10.798, 8.577, 14.107], [-5.368, 7.303, 14.154], [-8.741, 10.615, 14.852], [-2.034, 3.916, 14.838], [-7.375, 5.255, 15.061], [-6.513, 8.561, 16.406], [-5.142, 3.149, 16.338], [0.138, 1.855, 16.353], [-4.27, 5.992, 16.413], [1.081, 4.692, 16.3], [-9.581, 7.394, 16.39], [-7.379, 5.268, 17.946], [-2.039, 3.916, 17.842], [-8.736, 10.636, 17.862], [-5.359, 7.28, 18.736], [-0.026, 5.915, 18.709], [-10.745, 8.643, 18.718], [-8.063, 7.968, 18.784], [-2.676, 6.588, 18.761], [-1.38, 1.246, 18.759], [-6.068, 9.97, 19.581], [-4.694, 4.586, 19.61], [0.621, 3.258, 19.646], [-9.204, 9.244, 21.113], [-3.79, 7.859, 21.123], [-2.513, 2.509, 21.11], [-6.906, 6.674, 21.081], [-1.587, 5.352, 21.14], [-0.195, 0.054, 21.155]]}, "structure_relaxed_in_r2scan": {"lattice_angstrom": [[4.013, 4.013, 0.0], [-12.04, 8.027, 0.0], [3.334, -1.208, 36.949]], "species": ["Zr", "Zr", "Zr", "Ga", "Ga", "Ga", "Ga", "Ga", "Ga", "Zr", "Zr", "Zr", "Ge", "Ge", "Zr", "Zr", "Zr", "Zr", "Zr", "Ge", "Ge", "Ge", "Zr", "Zr", "Ge", "Ge", "Ge", "Ge", "Ge", "Ge", "Ge", "Ge", "Ge", "Ge", "Ge", "Ge", "Ge", "Ge", "Ge", "Ge", "Ge", "Ge", "Ge", "Ge", "Ge", "Ge", "Ge", "Ge", "Ge", "Ge", "Ge", "Ge", "Ge", "Ge", "Ge", "Ge", "Ge", "Ge", "Ge", "Ge", "Ge", "Ge", "Ge", "Ge", "Ge", "Ge", "Ge", "Ge", "Ge", "Ge", "Ge", "Ge", "Ge", "Ge", "Ge", "Ge", "Ge", "Ge", "Ge", "Ge", "Ge", "Ge", "Ge", "Ge", "Zr", "Zr", "Ge", "Ge", "Zr", "Ge", "Ge", "Ge", "Ge", "Ge", "Ge", "Zr", "Zr", "Zr", "Zr", "Zr", "Ge", "Ge", "Zr", "Zr", "Zr", "Ga", "Ga", "Ga", "Ga", "Ga", "Ga", "Zr", "Zr", "Zr", "Zr", "Zr", "Zr", "Zr", "Zr", "Zr", "Zr", "Zr", "Zr", "Ga", "Ga", "Ga", "Ga", "Ga", "Ga", "Zr", "Zr", "Zr", "Zr", "Zr", "Zr", "Zr", "Zr", "Zr"], "cartesian_positions_angstrom": [[2.609, 3.139, -14.516], [-7.979, 5.834, -14.422], [-2.809, 4.438, -14.347], [0.641, 1.213, -13.726], [-0.918, 6.418, -13.697], [-8.688, 8.462, -13.587], [-5.941, 7.872, -13.52], [-1.928, 1.882, -13.505], [-3.368, 7.16, -13.477], [-6.759, 10.484, -12.823], [-5.421, 5.183, -12.726], [0.186, 4.051, -12.6], [3.129, 3.877, -11.872], [-3.785, 3.093, -11.598], [-10.16, 9.244, -11.275], [-2.452, 5.751, -11.072], [-7.373, 7.685, -11.129], [-4.101, 8.368, -11.04], [-1.366, 2.229, -10.508], [-5.671, 10.45, -10.37], [-5.406, 5.889, -10.07], [1.177, 3.524, -10.083], [-8.18, 10.812, -9.415], [-0.037, 5.865, -9.113], [-2.094, 7.785, -8.924], [-2.155, 4.127, -8.672], [-5.935, 8.018, -8.66], [-9.723, 8.358, -8.74], [2.248, 4.694, -8.15], [-3.93, 8.022, -7.234], [-4.122, 4.038, -7.181], [-7.919, 7.972, -7.133], [-0.035, 4.02, -7.046], [-11.738, 7.995, -6.968], [0.022, 2.003, -5.661], [-8.014, 5.961, -5.706], [-8.003, 9.96, -5.652], [-0.023, 6.045, -5.659], [-4.041, 6.043, -5.729], [-6.02, 10.033, -4.257], [-2.007, 6.02, -4.257], [-6.02, 6.02, -4.257], [2.007, 2.007, -4.257], [-2.007, 2.007, -4.257], [-10.033, 8.027, -2.838], [-2.007, 8.027, -2.838], [-6.02, 8.027, -2.838], [2.007, 4.013, -2.838], [-2.007, 4.013, -2.838], [-4.013, 8.027, -1.419], [0.0, 4.013, -1.419], [-4.013, 4.013, -1.419], [-8.027, 8.027, -1.419], [4.013, 4.013, -1.419], [-8.027, 6.02, 0.0], [0.0, 6.02, 0.0], [-4.013, 6.02, 0.0], [-8.027, 10.033, 0.0], [0.0, 2.007, 0.0], [-2.007, 6.02, 1.419], [2.007, 2.007, 1.419], [-2.007, 2.007, 1.419], [-6.02, 6.02, 1.419], [-6.02, 10.033, 1.419], [-2.007, 8.027, 2.838], [2.007, 4.013, 2.838], [-2.007, 4.013, 2.838], [-6.02, 8.027, 2.838], [-10.033, 8.027, 2.838], [0.0, 4.013, 4.257], [-8.027, 8.027, 4.257], [4.013, 4.013, 4.257], [-4.013, 4.013, 4.257], [-4.013, 8.027, 4.257], [-0.011, 6.01, 5.698], [-8.118, 10.02, 5.665], [-0.027, 1.998, 5.668], [-3.911, 6.052, 5.692], [-8.062, 6.008, 5.663], [-2.021, 1.073, 6.909], [-6.19, 9.937, 7.147], [1.98, 2.551, 7.058], [-2.005, 6.938, 7.036], [-5.925, 5.468, 6.926], [-7.961, 5.848, 8.623], [0.005, 6.038, 8.8], [-10.183, 7.919, 8.846], [-5.968, 7.851, 8.812], [-0.08, 1.882, 8.748], [-2.05, 4.099, 8.926], [2.029, 4.027, 9.764], [-2.243, 7.75, 9.65], [-4.039, 4.421, 10.527], [-6.153, 9.914, 10.623], [-0.172, 3.788, 10.735], [-8.178, 7.975, 10.752], [-4.386, 7.811, 11.38], [0.172, -0.045, 11.466], [-1.748, 5.772, 11.584], [-2.39, 2.304, 11.544], [-9.23, 9.726, 12.4], [-6.915, 6.209, 12.323], [-4.741, 4.648, 13.178], [0.702, 3.326, 13.24], [-6.041, 9.991, 13.348], [-1.282, 1.303, 13.897], [-0.026, 6.001, 13.914], [-2.804, 6.666, 13.953], [-8.064, 7.976, 14.082], [-10.778, 8.634, 14.132], [-5.366, 7.346, 14.109], [-8.708, 10.692, 14.999], [-2.043, 3.985, 14.826], [-7.396, 5.284, 14.982], [-6.531, 8.559, 16.423], [-5.184, 3.176, 16.301], [0.169, 1.932, 16.366], [-4.256, 6.022, 16.359], [1.103, 4.781, 16.307], [-9.611, 7.388, 16.401], [-7.392, 5.299, 17.881], [-2.042, 3.96, 17.787], [-8.738, 10.657, 17.893], [-5.359, 7.296, 18.7], [-0.043, 5.965, 18.647], [-10.759, 8.67, 18.682], [-8.091, 7.977, 18.755], [-2.688, 6.622, 18.715], [-1.385, 1.3, 18.73], [-6.087, 9.98, 19.55], [-4.707, 4.632, 19.57], [0.606, 3.304, 19.593], [-9.23, 9.273, 21.044], [-3.784, 7.871, 21.052], [-2.537, 2.561, 21.031], [-6.905, 6.705, 21.014], [-1.562, 5.392, 21.061], [-0.219, 0.065, 21.071]]}}, {"contact_face": "(110)", "contact_strains_percent": [4.5, -0.2], "area_angstrom2": 80.5, "formula": "Ga18Ge82Zr45", "electron_barrier_eV": 0.51, "hole_barrier_eV": 0.14, "interface_energy_J_per_m2": -0.47, "depth_of_the_deepest_atom_whose_bonding_differs_from_the_bulks_angstrom": 4.4, "k_mesh": [6, 2, 1], "largest_force_eV_per_angstrom": 0.114, "relaxation_settled": true, "thickest_mixed_layer_angstrom": 3.9, "contact_atoms": 63, "contact_atoms_over_3.6_angstrom_from_the_semiconductors": 34, "structure_from_the_learned_potential": {"lattice_angstrom": [[4.013, 4.013, 0.0], [-12.04, 8.027, 0.0], [2.22, -2.9, 38.552]], "species": ["Zr", "Zr", "Zr", "Ga", "Ga", "Ga", "Ga", "Ga", "Ga", "Zr", "Zr", "Zr", "Ge", "Ge", "Zr", "Zr", "Zr", "Zr", "Zr", "Ge", "Ge", "Ge", "Ge", "Ge", "Zr", "Ge", "Ge", "Ge", "Ge", "Zr", "Ge", "Ge", "Ge", "Ge", "Ge", "Ge", "Ge", "Ge", "Ge", "Ge", "Ge", "Ge", "Ge", "Ge", "Ge", "Ge", "Ge", "Ge", "Ge", "Ge", "Ge", "Ge", "Ge", "Ge", "Ge", "Ge", "Ge", "Ge", "Ge", "Ge", "Ge", "Ge", "Ge", "Ge", "Ge", "Ge", "Ge", "Ge", "Ge", "Ge", "Ge", "Ge", "Ge", "Ge", "Ge", "Ge", "Ge", "Ge", "Ge", "Ge", "Ge", "Ge", "Ge", "Ge", "Ge", "Ge", "Ge", "Ge", "Ge", "Ge", "Ge", "Ge", "Zr", "Ge", "Ge", "Zr", "Zr", "Ge", "Zr", "Ge", "Ge", "Ge", "Ge", "Zr", "Zr", "Zr", "Ge", "Zr", "Ge", "Zr", "Zr", "Zr", "Ga", "Ga", "Ga", "Ga", "Ga", "Ga", "Zr", "Zr", "Zr", "Zr", "Zr", "Zr", "Zr", "Zr", "Zr", "Zr", "Zr", "Zr", "Ga", "Ga", "Ga", "Ga", "Ga", "Ga", "Zr", "Zr", "Zr", "Zr", "Zr", "Zr", "Zr", "Zr", "Zr"], "cartesian_positions_angstrom": [[-3.425, 2.574, -14.986], [-4.749, 8.107, -15.024], [-10.161, 9.421, -14.828], [-4.116, 5.272, -14.481], [-2.091, 7.426, -14.202], [-7.431, 8.851, -14.118], [-9.483, 6.786, -14.067], [-0.846, 2.041, -13.879], [1.134, 3.987, -13.821], [-6.816, 6.175, -13.672], [-8.11, 11.411, -13.161], [-1.63, 4.821, -13.022], [-4.155, 3.363, -12.444], [-4.455, 6.254, -12.223], [-5.545, 8.912, -11.909], [0.754, 1.975, -11.521], [-8.712, 8.66, -11.573], [1.522, 5.537, -11.356], [-2.558, 8.011, -11.303], [-7.294, 6.545, -11.103], [-0.842, 3.815, -10.609], [-6.737, 11.027, -10.589], [2.912, 3.415, -10.543], [-0.965, 6.2, -10.038], [-3.524, 4.708, -10.001], [-6.683, 8.392, -9.275], [-4.186, 7.353, -9.193], [-5.939, 5.548, -9.006], [-10.266, 8.753, -8.78], [-8.562, 6.074, -8.742], [2.02, 4.599, -8.462], [-1.908, 3.148, -8.418], [-8.225, 8.301, -7.26], [-4.453, 4.007, -7.233], [0.009, 0.16, -7.126], [0.04, 3.969, -7.109], [-3.2, 7.93, -6.937], [0.041, 2.051, -5.612], [-8.037, 6.018, -5.76], [-8.03, 10.171, -5.705], [-0.036, 6.027, -5.736], [-4.015, 5.937, -5.674], [-6.02, 10.033, -4.257], [-2.007, 6.02, -4.257], [-6.02, 6.02, -4.257], [2.007, 2.007, -4.257], [-2.007, 2.007, -4.257], [-10.033, 8.027, -2.838], [-2.007, 8.027, -2.838], [-6.02, 8.027, -2.838], [2.007, 4.013, -2.838], [-2.007, 4.013, -2.838], [-4.013, 8.027, -1.419], [0.0, 4.013, -1.419], [-4.013, 4.013, -1.419], [-8.027, 8.027, -1.419], [4.013, 4.013, -1.419], [-8.027, 6.02, 0.0], [0.0, 6.02, 0.0], [-4.013, 6.02, 0.0], [-8.027, 10.033, 0.0], [0.0, 2.007, 0.0], [-2.007, 6.02, 1.419], [2.007, 2.007, 1.419], [-2.007, 2.007, 1.419], [-6.02, 6.02, 1.419], [-6.02, 10.033, 1.419], [-2.007, 8.027, 2.838], [2.007, 4.013, 2.838], [-2.007, 4.013, 2.838], [-6.02, 8.027, 2.838], [-10.033, 8.027, 2.838], [0.0, 4.013, 4.257], [-8.027, 8.027, 4.257], [4.013, 4.013, 4.257], [-4.013, 4.013, 4.257], [-4.013, 8.027, 4.257], [0.048, 6.016, 5.73], [-8.108, 10.041, 5.66], [-0.046, 1.988, 5.648], [-4.041, 6.014, 5.713], [-8.084, 6.032, 5.704], [-1.989, 5.926, 7.102], [-6.08, 6.006, 7.151], [1.888, 1.922, 7.1], [-1.925, 1.996, 7.199], [-6.142, 10.075, 7.125], [-5.89, 3.918, 8.497], [1.242, 3.952, 8.58], [-6.51, 8.041, 8.524], [-1.734, 4.012, 8.71], [-10.961, 7.923, 8.692], [-8.853, 9.565, 9.487], [-3.934, 7.659, 9.887], [-3.916, 3.49, 10.02], [-0.982, 1.473, 10.071], [-5.586, 10.019, 10.285], [1.501, 3.043, 11.098], [-0.399, 4.93, 11.06], [-7.778, 7.843, 11.346], [-7.91, 11.405, 11.307], [-3.174, 5.55, 11.417], [-7.12, 5.485, 11.44], [-10.164, 8.862, 12.705], [-4.947, 7.396, 12.522], [-5.341, 3.931, 12.542], [-0.369, 2.752, 13.078], [-6.966, 9.648, 13.062], [-3.534, 2.146, 13.363], [2.587, 4.002, 13.737], [-7.99, 6.465, 13.945], [-2.44, 5.023, 14.032], [-3.198, 7.741, 14.817], [-5.22, 5.751, 14.845], [-8.678, 9.239, 15.094], [-10.589, 7.314, 15.094], [0.145, 4.474, 15.258], [-1.882, 2.447, 15.253], [0.765, 1.841, 15.85], [-5.884, 8.472, 15.786], [-4.591, 3.153, 15.885], [-3.644, 6.219, 17.298], [1.81, 4.81, 17.463], [-8.962, 7.551, 17.415], [-6.868, 5.426, 17.252], [-1.572, 4.145, 17.407], [-8.164, 10.793, 17.425], [-4.592, 3.163, 18.853], [0.78, 1.781, 18.884], [-5.932, 8.509, 18.787], [-5.266, 5.871, 19.686], [0.098, 4.459, 19.685], [-10.569, 7.128, 19.811], [-3.277, 7.88, 19.672], [-1.875, 2.505, 19.75], [-8.577, 9.154, 19.792], [-7.911, 6.519, 20.66], [-2.569, 5.2, 20.541], [2.803, 3.799, 20.598], [-5.681, 4.254, 22.034], [-0.125, 2.858, 22.038], [-7.045, 9.532, 22.233], [-4.888, 7.558, 22.094], [0.393, 6.073, 21.978], [-10.208, 8.746, 22.212]]}, "structure_relaxed_in_r2scan": {"lattice_angstrom": [[4.013, 4.013, 0.0], [-12.04, 8.027, 0.0], [2.588, -2.894, 38.363]], "species": ["Zr", "Zr", "Zr", "Ga", "Ga", "Ga", "Ga", "Ga", "Ga", "Zr", "Zr", "Zr", "Ge", "Ge", "Zr", "Zr", "Zr", "Zr", "Zr", "Ge", "Ge", "Ge", "Ge", "Ge", "Zr", "Ge", "Ge", "Ge", "Ge", "Zr", "Ge", "Ge", "Ge", "Ge", "Ge", "Ge", "Ge", "Ge", "Ge", "Ge", "Ge", "Ge", "Ge", "Ge", "Ge", "Ge", "Ge", "Ge", "Ge", "Ge", "Ge", "Ge", "Ge", "Ge", "Ge", "Ge", "Ge", "Ge", "Ge", "Ge", "Ge", "Ge", "Ge", "Ge", "Ge", "Ge", "Ge", "Ge", "Ge", "Ge", "Ge", "Ge", "Ge", "Ge", "Ge", "Ge", "Ge", "Ge", "Ge", "Ge", "Ge", "Ge", "Ge", "Ge", "Ge", "Ge", "Ge", "Ge", "Ge", "Ge", "Ge", "Ge", "Zr", "Ge", "Ge", "Zr", "Zr", "Ge", "Zr", "Ge", "Ge", "Ge", "Ge", "Zr", "Zr", "Zr", "Ge", "Zr", "Ge", "Zr", "Zr", "Zr", "Ga", "Ga", "Ga", "Ga", "Ga", "Ga", "Zr", "Zr", "Zr", "Zr", "Zr", "Zr", "Zr", "Zr", "Zr", "Zr", "Zr", "Zr", "Ga", "Ga", "Ga", "Ga", "Ga", "Ga", "Zr", "Zr", "Zr", "Zr", "Zr", "Zr", "Zr", "Zr", "Zr"], "cartesian_positions_angstrom": [[-3.422, 2.518, -15.009], [-4.761, 8.042, -15.004], [-10.15, 9.369, -14.857], [-4.088, 5.223, -14.483], [-2.102, 7.339, -14.202], [-7.43, 8.794, -14.105], [-9.495, 6.72, -14.039], [-0.864, 1.95, -13.971], [1.135, 3.932, -13.891], [-6.816, 6.105, -13.678], [-8.109, 11.327, -13.118], [-1.571, 4.717, -13.038], [-4.134, 3.313, -12.466], [-4.422, 6.262, -12.254], [-5.531, 8.901, -11.843], [0.736, 2.003, -11.737], [-8.839, 8.469, -11.575], [1.534, 5.451, -11.424], [-2.531, 7.99, -11.298], [-7.156, 6.581, -11.086], [-0.834, 3.692, -10.572], [-6.857, 10.878, -10.516], [2.806, 3.261, -10.481], [-0.898, 6.096, -10.198], [-3.531, 4.648, -9.991], [-6.628, 8.335, -9.095], [-4.141, 7.334, -9.202], [-5.933, 5.498, -8.989], [-10.188, 8.645, -8.776], [-8.57, 6.062, -8.837], [2.032, 4.566, -8.417], [-1.913, 3.098, -8.398], [-8.235, 8.168, -7.145], [-4.472, 4.012, -7.18], [0.04, 0.13, -7.136], [0.027, 3.952, -7.103], [-3.246, 7.951, -6.912], [0.043, 2.025, -5.614], [-8.044, 6.005, -5.725], [-8.023, 10.14, -5.704], [-0.042, 6.017, -5.728], [-4.023, 5.95, -5.666], [-6.02, 10.033, -4.257], [-2.007, 6.02, -4.257], [-6.02, 6.02, -4.257], [2.007, 2.007, -4.257], [-2.007, 2.007, -4.257], [-10.033, 8.027, -2.838], [-2.007, 8.027, -2.838], [-6.02, 8.027, -2.838], [2.007, 4.013, -2.838], [-2.007, 4.013, -2.838], [-4.013, 8.027, -1.419], [0.0, 4.013, -1.419], [-4.013, 4.013, -1.419], [-8.027, 8.027, -1.419], [4.013, 4.013, -1.419], [-8.027, 6.02, 0.0], [0.0, 6.02, 0.0], [-4.013, 6.02, 0.0], [-8.027, 10.033, 0.0], [0.0, 2.007, 0.0], [-2.007, 6.02, 1.419], [2.007, 2.007, 1.419], [-2.007, 2.007, 1.419], [-6.02, 6.02, 1.419], [-6.02, 10.033, 1.419], [-2.007, 8.027, 2.838], [2.007, 4.013, 2.838], [-2.007, 4.013, 2.838], [-6.02, 8.027, 2.838], [-10.033, 8.027, 2.838], [0.0, 4.013, 4.257], [-8.027, 8.027, 4.257], [4.013, 4.013, 4.257], [-4.013, 4.013, 4.257], [-4.013, 8.027, 4.257], [0.06, 6.007, 5.697], [-8.084, 10.04, 5.676], [-0.029, 2.011, 5.64], [-3.966, 6.002, 5.685], [-8.016, 6.033, 5.68], [-1.946, 5.826, 7.103], [-6.0, 5.975, 7.089], [1.898, 2.109, 7.116], [-1.93, 2.024, 7.154], [-6.058, 10.06, 7.068], [-5.943, 3.885, 8.385], [1.562, 4.144, 8.711], [-6.304, 7.989, 8.515], [-1.852, 3.915, 8.822], [-10.56, 8.029, 8.517], [-8.425, 9.59, 9.281], [-3.91, 7.619, 9.789], [-4.064, 3.474, 9.904], [-0.305, 1.413, 10.189], [-5.264, 10.092, 10.196], [1.93, 2.976, 11.081], [-0.113, 4.793, 10.938], [-7.352, 7.81, 11.246], [-7.573, 11.206, 11.348], [-2.895, 5.42, 11.27], [-6.853, 5.39, 11.369], [-9.736, 8.753, 12.598], [-4.572, 7.331, 12.465], [-5.054, 3.89, 12.538], [0.012, 2.609, 12.979], [-6.499, 9.527, 13.044], [-3.151, 2.116, 13.172], [3.001, 3.894, 13.686], [-7.578, 6.44, 13.911], [-2.13, 4.999, 13.878], [-2.876, 7.686, 14.761], [-4.855, 5.719, 14.791], [-8.319, 9.169, 15.01], [-10.199, 7.264, 15.021], [0.488, 4.414, 15.062], [-1.559, 2.404, 15.124], [1.108, 1.788, 15.742], [-5.54, 8.425, 15.75], [-4.257, 3.088, 15.765], [-3.254, 6.13, 17.211], [2.152, 4.714, 17.305], [-8.578, 7.457, 17.336], [-6.493, 5.369, 17.129], [-1.184, 4.082, 17.271], [-7.815, 10.742, 17.271], [-4.208, 3.072, 18.706], [1.17, 1.711, 18.71], [-5.536, 8.418, 18.659], [-4.9, 5.775, 19.547], [0.459, 4.383, 19.551], [-10.234, 7.045, 19.64], [-2.878, 7.802, 19.544], [-1.5, 2.419, 19.582], [-8.182, 9.11, 19.624], [-7.558, 6.45, 20.476], [-2.225, 5.106, 20.413], [3.153, 3.73, 20.442], [-5.304, 4.217, 21.894], [0.244, 2.764, 21.854], [-6.637, 9.45, 22.039], [-4.544, 7.498, 21.917], [0.788, 6.022, 21.8], [-9.836, 8.683, 21.975]]}}], "notes_on_the_results": {"notes": ["at electron barriers under 0.28 eV the Fermi level is inside r²SCAN's own conduction band, whose electrons may hold the barrier up", "in all of its cells the two crystals have mixed, so the interface isn't abrupt: the barrier there is that of the mixed layer found, and not of the contact's own crystal and face, and the interface energy includes the heat of that reaction, as far as this thin cell and short search let it go", "the search could add or remove atoms at the chemical potentials given, as if from a reservoir, and the interface energy includes what that gained; had the two crystals been their only source, with pure elements left over, the same cells would give −0.05 J/m², or less if those elements reacted in turn"]}, "run_times": ["structure search with the learned potential PET-MAD, 3 runs (136 to 145 atoms): 867 to 1,008 s each on 16 vCPUs (AMD EPYC).", "r²SCAN relaxation in our DFT code, 2 runs (138 to 145 atoms): 587 to 780 s each on 16 vCPUs (AMD EPYC, Intel Xeon).", "r²SCAN single point in our DFT code (138 atoms): 823 s on 16 vCPUs (AMD EPYC).", "r²SCAN single point in our DFT code (145 atoms): 113 s on 60 vCPUs (Intel Xeon)."]}